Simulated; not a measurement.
{"formula": "CsCaAlTe3", "space_group": "Cmcm", "property": "electric field gradients and quadrupole couplings", "method": {"name": "r²SCAN+rVV10", "program": "dft", "known_error": "In our tests on 74 crystals, 83 quadrupole couplings of various elements lay typically 10% from the measured ones, and within 25% four times in five, though small ones can be far off."}, "notes": ["The gradients are for atoms at rest. Vzz is the tensor's principal value of largest size. A coupling is the size of eQVzz/h, for the isotope's tabulated quadrupole moment Q (Stone, IAEA, INDC(NDS)-0833, 2021). A site's number counts its element's sites in the structure's order.", "Spin–orbit coupling is left out, which can move the gradients at and beside Te. In our tests it moved some heavy elements' by next to nothing, and Bi's in Bi₂Se₃ by over half.", "The remaining notes are on the crystal's structure and ground state.", "The gap in r²SCAN+rVV10 is typically 20 to 30% too narrow, by our tests.", "With spin–orbit coupling a gap in r²SCAN+rVV10 is usually too narrow, so it needn't be nearer the real one than the gap without."], "caution": "Some of these results are doubtful; see the notes after them.", "structure": {"cell": {"a": 4.4, "b": 16.898, "c": 12.045}, "sites": [["Cs", "4c", 0, 0.2609, 0.25], ["Ca", "4a", 0, 0, 0], ["Al", "4c", 0, 0.5466, 0.25], ["Te", "4c", 0, 0.9477, 0.25], ["Te", "8f", 0, 0.3743, 0.567]], "relaxed_in": "r²SCAN+rVV10", "starting_structure": "a calculated one from the Open Quantum Materials Database"}, "values": {"sites": {"Cs": {"Vzz_1e21_V_per_m2": 3.25, "asymmetry": 0.37, "isotope": "133Cs", "quadrupole_coupling_size_MHz": 0.269, "highest_NQR_line_MHz": 0.057}, "Ca": {"Vzz_1e21_V_per_m2": 1.17, "asymmetry": 0.35, "isotope": "43Ca", "quadrupole_coupling_size_MHz": 1.16, "highest_NQR_line_MHz": 0.245}, "Al": {"Vzz_1e21_V_per_m2": -2.45, "asymmetry": 0.45, "Vzz_axis": "along c", "isotope": "27Al", "quadrupole_coupling_size_MHz": 8.67, "highest_NQR_line_MHz": 2.51}, "Te1": {"Vzz_1e21_V_per_m2": 26.3, "asymmetry": 0.86}, "Te2": {"Vzz_1e21_V_per_m2": 31.3, "asymmetry": 0.2}}}, "ground_state": {"method": "r²SCAN+rVV10", "program": "dft", "energy_above_hull_meV_per_atom": 27, "magnetic_order": "none"}, "notes_on_the_results": {"notes": ["By Löwdin's projections, Al's p orbital along the axis of Vzz holds 0.68 electrons, and the two across it 0.59 each on average. These counts move charge from anions to cations, so they compare only between sites with like neighbours, and to about 0.03 electron. In our tests an imbalance of under 0.2 electron followed the gradient poorly.", "Where the asymmetry is near 1, Vzz's sign and axis say little."]}, "run_times": {"this_property": ["r²SCAN+rVV10 single point with electric field gradients (12 atoms, 120 k-points): 16 s on 16 vCPUs (Intel Xeon).", "r²SCAN+rVV10 single point (12 atoms, 120 k-points): 11 s on 16 vCPUs (Intel Xeon).", "Together these used 7.2 vCPU-minutes."]}}